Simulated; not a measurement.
{"formula": "Y2Co2Ge2C", "space_group": "C2/m", "property": "magnetic ground state among collinear orders", "method": {"name": "r²SCAN", "program": "dft", "known_error": "On metals of V to Ni other than oxides and halides in our tests, it told rightly whether a magnet has a net moment or is an antiferromagnet in 82 of 96, made strong magnets' net moments 14% too large on average, and gave moments to 13 of 22 that have no magnetic order. Its competing phases and elements may have used any of our builds. Put on one zero, their energies agreed within 0.13 meV per atom in nine of ten, but about one magnetic run in fifty ended in another state."}, "notes": ["The moments are spins alone, and a site's is that within a sphere whose radius is about 0.4 of its atom's shortest bond.", "Plain r²SCAN's moments in the antiferromagnetic metals that we tested were about right where the measured ones are large, but 1 to 2 μB too high where those are about 2 μB or less. Plain r²SCAN also gives moments, small or large, to many metals that have no magnetic order."], "caution": "Some of these results are doubtful; see the notes after them.", "values": {"magnetic_order": "antiferromagnetic", "kind_of_order_is_decided_in_this_method": true, "net_moment_μB_per_formula_unit": 0.0, "site_moments_μB": {"Co": [0.71, -0.71]}, "list_of_orders": [{"order": "spins opposed in half of the Co–Co pairs at 2.90 Å, all at 3.49 Å, half at 5.39 Å and all at 5.42 Å", "energy_meV_per_magnetic_atom": -15.7}, {"order": "the ground state's order (spins opposed in none of the Co–Co pairs at 2.90 Å, all at 3.49 Å, all at 5.39 Å and none at 5.42 Å)", "energy_meV_per_magnetic_atom": -15.5}, {"order": "spins opposed in half of the Co–Co pairs at 2.90 Å, all at 3.49 Å, half at 5.39 Å and none at 5.42 Å", "energy_meV_per_magnetic_atom": -13.6}, {"order": "spins opposed in none of the Co–Co pairs at 2.90 Å, all at 3.49 Å, none at 5.39 Å and all at 5.42 Å", "energy_meV_per_magnetic_atom": -11.9}, {"order": "no moments", "energy_meV_per_magnetic_atom": 0}]}, "structure": {"cell": {"a": 10.728, "b": 3.926, "c": 6.833, "beta": 128.71}, "sites": [["Y", "4i", 0.4411, 0, 0.7069], ["Co", "4i", 0.1918, 0, 0.0831], ["Ge", "4i", 0.1624, 0, 0.7061], ["C", "2a", 0, 0, 0]], "relaxed_in": "r²SCAN", "starting_structure": "a calculated one from the Open Quantum Materials Database"}, "ground_state": {"method": "r²SCAN", "program": "dft", "energy_above_hull_meV_per_atom": 0}, "notes_on_the_results": {"notes": ["By their coarse meshes of k-points, the list's energies can be several meV off.", "Spins are parallel out to 2.91 Å, and opposed in all of the Co–Co pairs at 3.52 Å and in none at 3.93 Å.", "This is the lowest state found from 14 collinear starts. The list's distances and energies, per Co, are from rougher runs with fewer k-points, on the structure relaxed from parallel spins. With the two compared states relaxed and with the full k-points, this state lies 19.1 meV per Co below the state without moments. The order that is lowest in the list ends 1.2 meV per Co above this one. The list leaves out further states, from −1.7 up."]}}